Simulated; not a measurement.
{"title": "On amorphous HfO₂ with 6.7 F per nm², one Hf atom takes 1 NH₃", "sort": "ligand addition", "process": "A model of a step in thermal atomic layer etching. Materials and reagents are varied systematically, so this pair needn't be a known or workable etch.", "surface": "amorphous HfO₂ with 6.7 F per nm². The reacting atom is one of the top Hf atoms, chosen for its bonds to F. As prepared it has 5 F and 1 O as neighbours, of which 1 F is terminal. But the starting surface here is a rebuilt form that a search found, 0.21 eV below the prepared one in r²SCAN+rVV10, in which the Hf atom has 5 F and 1 O as neighbours. An O and an F beside that atom have traded sites.", "notation": "Each energy is that of its equation's right side less the left, so it's negative where energy is released. What isn't in square brackets is a gas.", "series": [{"series": "On fluorides and fluorinated surfaces, a metal atom takes 1 NH₃", "what_changes": "the surface", "here": "amorphous HfO₂ with 6.7 F per nm²"}, {"series": "On surfaces of HfO₂ that end in a halide, a metal atom takes 1 NH₃", "what_changes": "the face or the site", "here": "amorphous HfO₂ with 6.7 F per nm²"}, {"series": "On amorphous HfO₂ with 6.7 F per nm², one Hf atom takes 1 of a neutral base", "what_changes": "the ligand", "here": "NH₃"}, {"series": "On amorphous HfO₂ with 6.7 F per nm², one Hf atom takes one NH₃ after another", "what_changes": "their number", "here": 1}], "method": {"slab": "The slab was cut from a glass that the learned potential PET-MAD-S 1.6 quenched from the melt, and that r²SCAN+rVV10 relaxed to zero stress. Its lower part is held, and carries three split water molecules. That potential placed the water, and annealed the slab, and r²SCAN+rVV10 then chose among several forms. The top's F atoms took the places of the hydroxyls from four split water molecules. For this record DFT relaxed all but the 49 held atoms of the slab's 97 (Hf₂₈H₆O₅₅F₈), in a periodic cell of 11.05 by 10.82 Å at 92° (1.19 nm²) that is 32.5 Å high.", "dft": "Plane-wave PAW DFT in our DFT code, with a cutoff of 570 eV (around which the plane waves fade out), the Γ point alone, Gaussian smearing of 0.02 eV and a dipole correction. Each gas is one molecule in a box, at the same cutoff. Structures were converged on r²SCAN+rVV10's own forces, to 0.03 eV/Å unless a doubt says otherwise, by our optimiser, in which a learned potential only chooses the next point. Each energy is then a single point with a search for lower electronic states, magnetic ones included. The values in HSE06-D3(BJ), rev-vdW-DF2, RPBE and ωB97M-V are such single points on r²SCAN+rVV10's structures, and not those methods' own minima or saddles. RPBE has no dispersion term, so can put a state that dispersion binds, as it does a large adsorbed molecule, far too high.", "search": "Each changed surface was searched with the potential PET-MAD-S 1.6, learned from r²SCAN without spin, with D3(BJ) added, in 192 to 528 relaxations from random starts, short hot dynamics, ligands placed anew and hops of anions. Only forms in which every ligand is whole and bonded to the reacting atom, and no other metal atom has moved by over 1.6 Å, were counted. Those counts include a deeper search, from new starts and with more moves of anions, for the surface without its Hf atom and 4 F. The vacancy was also searched without the limit on moves, which gained 0.1 eV at most. More starts were then made from these states' forms and their relatives' (with other ligands, or more or fewer, on this slab or a like one), and most were first relaxed and ranked with a second learned potential. Such a start led DFT to the given form of [the starting surface]. This record's counts and times leave out that ranking, and the starts that weren't kept. Molecules' shapes and spins were searched with the learned potential OrbMol-v2. DFT relaxed the lowest one or few of each, and its own lowest is given. A lower form may exist."}, "known_errors": ["This sort of step hasn't been checked against measurements on surfaces.", "A search with twice the effort and another seed led DFT to a form of one of the changed surfaces over 0.1 eV lower in 11 of 46 repeated cases (by up to 1.33 eV). Those repeats were made without any deeper search. On halides, slabs with 1.5 to 2.1 times the atoms changed 12 cases' energies by 0.076 eV on average (2.1% of their mean size), and by at most 0.22. VASP, on the same structures and where it found the same total moments, changed 26 cases' energies by 0.035 eV on average (1.3% of their mean size), and by at most 0.18. A finer k-mesh changed 24 cases' energies by 0.007 eV on average (0.2% of their mean size), and by at most 0.08.", "With two or more ligands on the atom, one search alone can miss a far lower form. ", "Molecules and crystals passed our check of the changes between like cases, against measured or tabulated enthalpies, which include the vibrations that these energies lack. r²SCAN+rVV10's mean errors, with their shares of the enthalpies' mean size, were 0.17 eV (5%) for 19 sublimations of halides, 0.10 eV (9%) for 13 gaseous dimers and adducts, 0.31 eV (33%) for 9 gas reactions that each exchange two to four F for Cl (half of it from InF₃ alone) and 0.33 eV (35%) for 4 reactions that form gaseous acetylacetonates. In the first two groups its values mostly lie above the enthalpies. On r²SCAN+rVV10's structures the four shares were 4, 8, 50 and 52% in HSE06-D3(BJ); 11, 10, 39 and 46% in rev-vdW-DF2; 43, 42, 41 and 53% in RPBE; 4, 5, 35 and 24% in ωB97M-V.", "Energies are electronic ones, extrapolated to no smearing, with no zero-point, thermal or entropy terms and no spin–orbit coupling. They hold for this slab and coverage, and the slab's size wasn't varied for this case.", "These are differences between minima. No barrier was calculated, nor any decomposition of the ligands, and each gas is the one written molecule, though some would condense or form larger ones."], "doubts": ["This is one patch of 1.2 nm² of one glass, whose sites differ from each other and from other patches'."], "values": [{"quantity": "energy to take up the last ligand", "definition": "[the starting surface] + NH₃ → [the surface with 1 NH₃ on its Hf atom]", "eV": {"r²SCAN+rVV10": -1.29, "HSE06-D3(BJ)": -1.15, "rev-vdW-DF2": -1.0, "RPBE": 0.08, "ωB97M-V": -1.3}, "agreement": "The 4 methods with dispersion agree on the sign, and span 0.30 eV, or 23% of r²SCAN+rVV10's value. RPBE, without dispersion, has the opposite sign to r²SCAN+rVV10."}, {"quantity": "energy for the atom to leave with its ligands", "definition": "[the surface with 1 NH₃ on its Hf atom] → [the surface without its Hf atom and 4 F] + HfF₄(NH₃)", "eV": {"r²SCAN+rVV10": 4.7, "HSE06-D3(BJ)": 4.35, "rev-vdW-DF2": 3.65, "RPBE": 1.15, "ωB97M-V": 4.85}, "agreement": "The 4 methods with dispersion agree on the sign, and span 1.20 eV, or 26% of r²SCAN+rVV10's value. RPBE, without dispersion, has the same sign as r²SCAN+rVV10."}, {"quantity": "energy for the atom to leave as its plain halide", "definition": "[the starting surface] → [the surface without its Hf atom and 4 F] + HfF₄", "eV": {"r²SCAN+rVV10": 4.53, "HSE06-D3(BJ)": 4.27, "rev-vdW-DF2": 3.63, "RPBE": 1.97, "ωB97M-V": 4.66}, "agreement": "The 4 methods with dispersion agree on the sign, and span 1.03 eV, or 23% of r²SCAN+rVV10's value. RPBE, without dispersion, has the same sign as r²SCAN+rVV10."}, {"quantity": "energy of the whole removal from this site", "definition": "[the starting surface] + NH₃ → [the surface without its Hf atom and 4 F] + HfF₄(NH₃)", "eV": {"r²SCAN+rVV10": 3.4, "HSE06-D3(BJ)": 3.21, "rev-vdW-DF2": 2.64, "RPBE": 1.23, "ωB97M-V": 3.55}, "agreement": "The 4 methods with dispersion agree on the sign, and span 0.91 eV, or 27% of r²SCAN+rVV10's value. RPBE, without dispersion, has the same sign as r²SCAN+rVV10."}], "notes": ["In the search for the surface with 1 NH₃ on its Hf atom, the learned potential met a form 0.31 eV below its own lowest, in which a ligand was no longer bonded to the reacting atom, and which DFT didn't calculate. That form was passed over, so the state may be metastable.", "With 1 NH₃, 1 of the surface's own O has changed site. That state's energy includes this, on which the methods can differ much.", "Around the vacancy, 1 of the surface's own O has changed site. That state's energy includes this, on which the methods can differ much."], "states": {"about": "All of these are r²SCAN+rVV10's, unless a key names another method. An atom's number is its place in the cell, and a bonded neighbour is any atom within about 1.3 times the sum of the covalent radii. A slab's gap and edges are those of the whole thin slab at its k-points, surface states and underside included, so they aren't the material's own. Where a molecule has no bound empty level, its LUMO is a state of its box. The dipole is the whole cell's, and is positive where its positive end is on top. Numbers differ from state to state. Positions are those of the reacting atom, its ligands and their bonded neighbours, or of the atoms around a vacancy, with the vacuum along +z.", "each": [{"state": "the starting surface", "formula": "Hf₂₈H₆O₅₅F₈", "other_starts_relaxed_by_dft_lie_higher_by_eV": [0.21], "bonded_neighbours_Å": {"Hf55": "F97 1.88, F72 2.07, F94 2.12, F96 2.16, F95 2.20, O81 1.94"}, "bonds_that_tie_it_to_the_surface_Å": {"Hf55": [1.94, 2.07, 2.12, 2.16, 2.2]}, "bader_charges_e": {"Hf55": 2.83}, "gap_eV": {"r²SCAN+rVV10": 4.42, "HSE06-D3(BJ)": 5.53}, "band_edges_from_the_vacuum_eV": {"r²SCAN+rVV10": {"highest_filled": -7.47, "lowest_empty": -3.05}, "HSE06-D3(BJ)": {"highest_filled": -8.19, "lowest_empty": -2.66}}, "dipole_e_Å": -0.63, "positions_Å": "Hf55 4.42 5.08 17.03; F72 5.22 3.18 17.17; O81 6.02 6.02 16.47; F94 3.00 6.65 17.15; F95 2.74 3.65 16.98; F96 3.51 5.46 15.11; F97 4.49 5.29 18.90"}, {"state": "the surface with 1 NH₃ on its Hf atom", "formula": "Hf₂₈NH₉O₅₅F₈", "other_starts_relaxed_by_dft_lie_higher_by_eV": [0.0, 0.05, 0.06], "bonded_neighbours_Å": {"Hf55": "O81 1.99, O51 2.20, O44 2.33, F70 2.06, F97 2.10, F72 2.20, F95 2.27, N98 2.28"}, "bonds_that_tie_it_to_the_surface_Å": {"Hf55": [1.99, 2.06, 2.1, 2.2, 2.2, 2.27, 2.33]}, "ligands'_bonds_to_metal_atoms_Å": ["NH₃: N98–Hf55 2.28"], "rise_from_its_starting_place_Å": -1.02, "bader_charges_e": {"Hf55": 2.77, "N98": -1.19, "sum over the ligands": 0.14}, "gap_eV": {"r²SCAN+rVV10": 4.27, "HSE06-D3(BJ)": 5.38}, "band_edges_from_the_vacuum_eV": {"r²SCAN+rVV10": {"highest_filled": -6.46, "lowest_empty": -2.19}, "HSE06-D3(BJ)": {"highest_filled": -7.18, "lowest_empty": -1.8}}, "dipole_e_Å": -0.08, "positions_Å": "O44 5.72 4.24 13.92; O51 3.94 2.74 14.97; Hf55 4.73 4.51 16.01; F70 6.73 4.76 16.48; F72 5.20 2.79 17.30; O81 3.23 5.21 14.92; F95 2.85 3.69 16.97; F97 5.30 6.49 15.58; N98 4.69 5.49 18.07; H99 4.73 4.82 18.82; H100 3.85 6.06 18.17; H101 5.50 6.11 18.13"}, {"state": "NH₃", "formula": "NH₃", "bader_charges_e": {"N1": -1.05}}, {"state": "the surface without its Hf atom and 4 F", "formula": "Hf₂₇H₆O₅₅F₄", "other_starts_relaxed_by_dft_lie_higher_by_eV": [0.21, 0.35, 0.42], "bonded_neighbours_Å": {"F92": "Hf82 1.91", "Hf82": "F92 1.91, O81 1.96, O67 1.99, O76 2.11, O54 2.18", "Hf77": "O23 2.00, O51 2.01, O73 2.07, O76 2.15, O53 2.24, O64 2.26", "Hf72": "O23 1.98, O57 1.99, O51 2.07, O65 2.08, F80 2.23, F75 2.34", "Hf70": "F69 1.89, O55 2.01, O78 2.05, O60 2.07, O66 2.11", "Hf24": "O44 2.00, O64 2.01, O25 2.02, O51 2.08, O10 2.11, O79 2.23", "O79": "Hf48 1.99, Hf38 2.20, Hf24 2.23", "Hf38": "O34 1.99, O29 2.05, O10 2.09, O55 2.13, O79 2.20, O83 2.29, O44 2.34"}, "gap_eV": {"r²SCAN+rVV10": 4.35, "HSE06-D3(BJ)": 5.45}, "dipole_e_Å": -0.44, "positions_Å": "Hf24 4.00 3.95 12.77; Hf38 6.21 5.76 11.69; Hf70 7.59 6.55 15.21; Hf72 4.60 1.57 15.97; Hf77 2.01 3.12 15.26; O79 4.14 6.14 12.36; Hf82 1.89 7.03 15.51; F92 3.17 6.84 16.91"}, {"state": "HfF₄(NH₃)", "formula": "HfNH₃F₄", "bonded_neighbours_Å": {"Hf1": "F3 1.90, F4 1.91, F2 1.91, F5 1.91, N6 2.42"}, "bader_charges_e": {"Hf1": 2.79, "F2": -0.72, "F3": -0.71, "F4": -0.72, "F5": -0.72, "N6": -1.13}, "homo_lumo_gap_eV": {"r²SCAN+rVV10": 8.11, "HSE06-D3(BJ)": 8.75}, "positions_Å": "Hf1 7.92 7.56 7.77; F2 9.17 6.29 7.09; F3 6.47 6.39 8.19; F4 8.27 8.29 9.49; F5 7.05 8.70 6.50; N6 9.75 9.04 7.22; H7 9.48 9.72 6.52; H8 10.54 8.52 6.85; H9 10.07 9.55 8.03"}, {"state": "HfF₄", "formula": "HfF₄", "bonded_neighbours_Å": {"Hf1": "F5 1.89, F2 1.89, F4 1.89, F3 1.89"}, "bader_charges_e": {"Hf1": 2.78, "F5": -0.69}}]}, "run_times": ["r²SCAN+rVV10 relaxation in our DFT code, with the learned potential PET-MAD choosing the steps, 16 runs (92 to 101 atoms): 44 to 158 s each on 16 vCPUs (AMD EPYC, AMD EPYC 9755, Intel Xeon).", "r²SCAN+rVV10 single point in our DFT code, with a search for lower electronic states, 16 runs (92 to 101 atoms): 86 to 259 s each on 16 vCPUs (AMD EPYC, AMD EPYC 9755, Intel Xeon).", "search for low forms with the learned potential PET-MAD and D3(BJ), 4 runs (92 to 101 atoms): 970 to 3,118 s each on 16 vCPUs (AMD EPYC, Intel Xeon).", "search for low forms with the learned potential PET-MAD and D3(BJ), 2 runs (92 to 97 atoms): 1,340 to 1,864 s each on 32 vCPUs (AMD EPYC, Intel Xeon).", "rev-vdW-DF2 single point in our DFT code, with a search for lower electronic states, 4 runs (92 to 101 atoms): 72 to 135 s each on 16 vCPUs (AMD EPYC, AMD EPYC 9755, Intel Xeon 6975P-C).", "RPBE single point in our DFT code, with a search for lower electronic states, 4 runs (92 to 101 atoms): 41 to 135 s each on 16 vCPUs (AMD EPYC, AMD EPYC 9755, Intel Xeon, Intel Xeon 6975P-C).", "HSE06-D3(BJ) single point in our DFT code, with a search for lower electronic states (97 atoms): 20 s on one H100.", "ωB97M-V single point in our DFT code, with a search for lower electronic states (97 atoms): 52 s on one H100.", "HSE06-D3(BJ) single point in our DFT code, with a search for lower electronic states, 2 runs (92 to 101 atoms): 20 to 21 s each on one H200.", "ωB97M-V single point in our DFT code, with a search for lower electronic states, 2 runs (92 to 101 atoms): 46 to 52 s each on one H200.", "search for a molecule's low forms with the learned potential OrbMol-v2, 3 runs (5 to 9 atoms): 15 to 17 s each on 8 vCPUs (AMD EPYC, Intel Xeon).", "r²SCAN+rVV10 relaxation of a molecule in our DFT code, with the learned potential OrbMol-v2 choosing the steps, 3 runs (4 to 9 atoms): 15 to 30 s each on 16 vCPUs (AMD EPYC).", "r²SCAN+rVV10 single point of a molecule in our DFT code, with a search for lower electronic states, 3 runs (4 to 9 atoms): 36 to 98 s each on 8 vCPUs (AMD EPYC).", "rev-vdW-DF2 single point of a molecule in our DFT code, with a search for lower electronic states, 3 runs (4 to 9 atoms): 22 to 71 s each on 8 vCPUs (AMD EPYC).", "RPBE single point of a molecule in our DFT code, with a search for lower electronic states, 3 runs (4 to 9 atoms): 11 to 18 s each on 8 vCPUs (AMD EPYC).", "HSE06-D3(BJ) single point of a molecule in our DFT code, with a search for lower electronic states (4 atoms): 23 s on 8 vCPUs (AMD EPYC).", "ωB97M-V single point of a molecule in our DFT code, with a search for lower electronic states (4 atoms): 68 s on 8 vCPUs (AMD EPYC).", "HSE06-D3(BJ) single point of a molecule in our DFT code, with a search for lower electronic states, 2 runs (5 to 9 atoms): 9 to 11 s each on one H200.", "ωB97M-V single point of a molecule in our DFT code, with a search for lower electronic states (9 atoms): 18 s on one H200.", "ωB97M-V single point of a molecule in our DFT code, with a search for lower electronic states (5 atoms): 17 s on one H100.", "HSE06-D3(BJ) single point in our DFT code, with a search for lower electronic states (92 atoms): 822 s on 16 vCPUs (AMD EPYC 9755).", "ωB97M-V single point in our DFT code, with a search for lower electronic states (92 atoms): 2,588 s on 16 vCPUs (AMD EPYC)."]}